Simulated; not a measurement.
{"formula": "Tb2Ni2Al", "space_group": "Immm", "property": "phonon-limited electrical resistivity", "method": {"name": "Harmonic phonons and their coupling to the electrons by linear response in r²SCAN, without spin–orbit coupling, and then the Boltzmann equation, whose result our own script scales to the converged plasma energy", "program": "our DFT code", "known_error": "In our tests it gave 0.35 to 1.6 times the measured resistivities of 37 compounds, and typically 0.85 times, but no crystal in those tests has 4f moments."}, "notes": ["The mesh of phonons stands for a supercell 12 Å wide. The electrons' smearing of 0.4 eV, with which the phonons were calculated, can hide a weak charge-density wave. For the sums over the Fermi surface, the phonons and their coupling were interpolated onto a much denser mesh.", "The resistivity that is given without an axis is the inverse of the conductivity's mean over directions, the mean free path is a mean too, and the plasma energy a root mean square.", "Spin fluctuations are left out, and if they are strong here they would add to the resistivity. The 4f moments of Tb, which would scatter the carriers too, are left out.", "In our tests on 20 superconductors, λ in r²SCAN was typically 1.5 times the value inferred from experiment.", "The remaining notes are on the crystal's structure and ground state.", "Tb is calculated as trivalent, with its 4f electrons held in the core, so their moment and levels are left out. Its PAW file is pslibrary's, regenerated with an added f projector that was set by agreement with VASP."], "caution": "Some of these results are doubtful; see the notes after them.", "structure": {"cell": {"a": 4.171, "b": 5.369, "c": 8.31}, "sites": [["Tb", "4i", 0, 0, 0.298], ["Ni", "4g", 0, 0.2651, 0], ["Al", "2b", 0, 0.5, 0.5]], "relaxed_in": "r²SCAN", "starting_structure": "a calculated one from the Materials Project"}, "values": {"resistivity_300K_microohm_cm": 30, "resistivity_by_axis_300K_microohm_cm": {"a": 20, "b": 53, "c": 33}, "resistivity_rise_300K_percent_per_K": 0.35, "resistivity_77K_microohm_cm": 5.4, "resistivity_of_8nm_wire_along_best_of_three_axes_300K_microohm_cm": 27, "current_weighted_mean_free_path_300K_nm": 5.2, "drude_lifetime_300K_fs": 11, "electronic_thermal_conductivity_by_wiedemann_franz_300K_W_per_m_K": 25, "plasma_energy_eV": 3.9, "plasma_energy_by_axis_eV": {"a": 4.8, "b": 2.9, "c": 3.9}, "root_mean_square_fermi_speed_1e6_m_per_s": 0.44, "states_of_both_spins_at_fermi_level_per_eV_per_atom": 0.56, "electron_phonon_coupling_lambda": 0.38, "transport_electron_phonon_coupling": 0.39, "phonon_energy_below_which_half_of_the_transport_coupling_lies_meV": 14, "phonon_energy_below_which_half_of_the_resistivity_at_77K_lies_meV": 11}, "ground_state": {"method": "r²SCAN", "program": "our DFT code", "energy_above_hull_meV_per_atom": 0, "magnetic_order_without_4f_moments": "none"}, "notes_on_the_results": {"notes": ["In μΩ cm, the resistivity is 1207 times the transport coupling, λ_tr, over the square of the plasma energy in eV, times 0.97 for how fully 300 K excites the phonons, and times 0.99 for the rest: the current favours the states that scatter least, and the bands change within kT of the Fermi level. The rise with temperature and the value at 77 K are by Ziman's formula, which at 77 K lay 10 to 80% above the full Boltzmann equation in our tests.", "The wire is a square one along a, the best of three directions at right angles, whose walls scatter every electron diffusely. Wires in other directions may differ: in our two tests on cubic metals, they gave up to 7% more in NiAl, and about twice as much in ReO₃.", "The mean free path isn't scaled to the converged plasma energy, and its convergence with the mesh for the Fermi surface wasn't checked. With an eighth of the points on the mesh for the Fermi surface, the resistivity comes out within 1%, and the wire's differs by 1%. The full mesh's density of states is within 3% of the converged one. The phonons' own mesh wasn't refined. At q = (0, 0.5, 0.5) and q = (0.5, 0, 0.5) in the reciprocal axes of the cell that is given, where a distortion would double the primitive cell, the phonons are merely interpolated, so an instability there could be missed.", "The remaining notes are on the crystal's structure and ground state.", "Learned potentials relaxed some other structures of this formula and put them higher, and DFT didn't calculate them, so one may still be lower."]}, "run_times": {"this_property": ["Our DFT code, r²SCAN single point, 2 runs (5 atoms): 7 s (128 k-points) and 21 s (1,152 k-points) on 4 vCPUs (AMD EPYC).", "Our DFT code, r²SCAN relaxation (5 atoms, 576 k-points, 4 steps): 14 s on 4 vCPUs (AMD EPYC).", "Our DFT code, r²SCAN DFPT electron–phonon coupling with its ground state, Boltzmann resistivity and Eliashberg equations (5 atoms, 432 k-points, 16-point q-mesh, 8,192-point fine k- and q-mesh): 54 min on 60 vCPUs (Intel Xeon).", "Together these used 54 vCPU-hours."]}}